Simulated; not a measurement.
{"subject": "Diffusion of Sn in place of Si, with one Si vacancy, along the Σ11 (113)[1-10] symmetric tilt boundary of CoSi2 (fluorite)", "series": ["Vacancies, alone or with a guest, diffusing along the Σ11 (113)[1-10] symmetric tilt boundary of CoSi2 (fluorite), in which the moving element changes", "Diffusion of Sn in place of Si, with one Si vacancy, along grain boundaries of CoSi2 (fluorite), in which the boundary changes"], "method": "Plane-wave PAW r²SCAN, at a cutoff of 510 eV, with no spin–orbit coupling, zero-point energy, tunnelling or entropy. The periodic cell has 180 sites and one defect, 8.4 Å from its images. Its size is fixed, as are the atoms at its second boundary, 12.1 Å away. The perfect crystal's cell has 96 sites, and meshes that are about as dense. A learned potential proposed the defect's forms and the hops between them, some of several atoms at once, within about 4.5 Å of the boundary. An optimiser of ours then relaxed on r²SCAN's forces the forms that might be lowest, and the forms and saddles of the lowest routes, aiming at 0.03 eV/Å, on 4 k-points and with a Gaussian smearing of 0.25 eV. Those runs had no spin. It passed by those of the host's hops that the potential, corrected by the case's DFT results, put about 0.3 eV or more under their route's top. For some lesser hop it found only a path that stays under the route's top, and no saddle. Hops in which atoms pass from site to site in a ring round the cell, or that take an antisite about half its width from the rest of the defect, were left out. Each relaxed hop was traced from end to end, in steps that move no atom by more than about 1 Å, so a short one may have no points but its ends and its top. No frequencies were calculated. Each energy is a single point on 25 k-points, with a search for lower electronic states, extrapolated from a smearing of 0.15 eV. There the program solves a few k-points and interpolates to the rest, and the search's trials take a coarser mesh. The other methods are such single points on r²SCAN's deciding structures, on 25 k-points, scaled to their own volume of CoSi2: PBEsol (390 eV, lengths × 0.9993) and RPBE (390 eV, lengths × 1.0144). Lengths, charges and moments are r²SCAN's. A route is a chain of hops that carries Sn on without end, at least partly along the named direction, and its migration barrier is its highest point over that defect's lowest form. A guest and its vacancy or extra atom travel together, within about half the cell's width, so routes on which they part are left out. The perfect crystal's search was also given the hops of a route that a separate search of ours had found. Of the host's atoms only Si was sent from site to site, so forms and routes with antisites weren't sought, though any that turned up count. They could raise or lower the barrier. Each migration barrier counts from the lowest state in its own cell, so where the boundary binds the mover it can have a higher one than the crystal and still carry more.", "known_errors": "In random cases without a gap, a second search, twice as hard and on another potential, changed the easiest direction's value by 0.03 eV on average (2% of the mean value), and by over 0.1 eV in 4 of 32, and the other direction's by 0.02 eV on average (1% of the mean value), and by over 0.1 eV in 3 of 32. In tests, mostly of metals' grain boundaries, a new search in a cell of about twice the area changed the easiest direction's value by 0.15 eV on average (8% of the mean value), and by over 0.1 eV in 7 of 12, and the other direction's by 0.13 eV on average (6% of the mean value), and by over 0.1 eV in 3 of 11. One ordered boundary or interface at 0 K isn't a real one, which is more disordered and has many routes. ", "lab_check": "Too few measurements could be compared to pass or fail our migration barriers in conducting compounds. The mean error of r²SCAN was 1.56 eV for 3 loosely measured activation energies of guests in films of TiN (205% of their size, with all of ours too high). Such measurements disagree widely, and a film may have open gaps between its grains.", "clean_boundary": {"method": "r²SCAN", "crystal": "fluorite", "sigma": 11, "disorientation_deg": 50.48, "energy_J_m2": 1.024, "excess_volume_A": 0.06, "roomiest_hole_radius_A": 2.29, "roomiest_hole_radius_in_the_bulk_A": 2.3, "repeat_in_coincidence_cells": 2, "found_by": "A search of 2,272 trials on interatomic potentials, ranked by the learned PET-MAD, varied the grains' slide, the boundary's number of atoms and its repeat, at the crystal's composition. r²SCAN relaxed the lowest candidates, and this is the lowest of those that ended soundly, or the simplest that ties with it."}, "doubts": ["At the boundary a lone Si vacancy's lowest form has antisites in r²SCAN. Those weren't sought systematically beside the guest, so the pair may be only metastable, and its values don't compare with that vacancy's."], "in_the_perfect_crystal": [{"defect": "Sn in place of Si, with one Si vacancy", "searched": {"PET-MAD": {"starts": 109, "forms": 19, "paths": 35}, "r²SCAN": {"forms": 7, "paths": 5}}, "forms": [{"form": "A", "Sn": {"neighbours_A": {"Co": [2.43, 2.58, 2.58], "Si": [2.64, 2.64, 2.9, 2.9, 3.08]}, "next_atom_beyond_those_A": 3.32, "Voronoi_volume_A3": 18.8, "from_the_nearest_Si_site_A": 0.49, "Bader_charge_e": 0.48}, "emptiest_Si_site_before_it_was_emptied": {"neighbours_A": {"Co": [2.3, 2.3, 2.3, 2.3], "Si": [2.66, 2.66, 2.66, 2.66, 2.66, 2.66]}, "next_atom_beyond_those_A": 3.76, "Voronoi_volume_A3": 13.5}, "nearest_atom_to_that_site_now_A": 2.16, "Sn_to_that_A": 2.27, "host_atoms_well_off_their_sites": 1, "over_the_lowest_form_eV": {"r²SCAN": 0.0}}, {"form": "B", "Sn": {"neighbours_A": {"Co": [2.41, 2.41, 2.47, 2.47], "Si": [2.73, 2.73, 2.74, 2.74, 2.82]}, "next_atom_beyond_those_A": 3.71, "Voronoi_volume_A3": 16.4, "from_the_nearest_Si_site_A": 0.14, "Bader_charge_e": 0.56}, "emptiest_Si_site_before_it_was_emptied": {"neighbours_A": {"Co": [2.3, 2.3, 2.3, 2.3], "Si": [2.66, 2.66, 2.66, 2.66, 2.66, 2.66]}, "next_atom_beyond_those_A": 3.76, "Voronoi_volume_A3": 13.5}, "nearest_atom_to_that_site_now_A": 2.14, "Sn_to_that_A": 2.52, "over_the_lowest_form_eV": {"r²SCAN": 0.09}}, {"form": "C", "Sn": {"neighbours_A": {"Co": [2.45, 2.45, 2.45, 2.54], "Si": [2.68, 2.68, 2.68, 2.79, 2.79, 2.79]}, "next_atom_beyond_those_A": 3.66, "Voronoi_volume_A3": 15.3, "from_the_nearest_Si_site_A": 0.16, "Bader_charge_e": 0.58}, "emptiest_Si_site_before_it_was_emptied": {"neighbours_A": {"Co": [2.3, 2.3, 2.3, 2.3], "Si": [2.66, 2.66, 2.66, 2.66, 2.66, 2.66]}, "next_atom_beyond_those_A": 3.76, "Voronoi_volume_A3": 13.5}, "nearest_atom_to_that_site_now_A": 1.91, "Sn_to_that_A": 4.45, "over_the_lowest_form_eV": {"r²SCAN": 0.11}}, {"form": "D", "Sn": {"neighbours_A": {"Co": [2.5, 2.5, 2.5], "Si": [2.62, 2.62, 2.63, 2.9, 2.92, 2.92]}, "next_atom_beyond_those_A": 3.44, "Voronoi_volume_A3": 17.3, "from_the_nearest_Si_site_A": 0.37, "Bader_charge_e": 0.43}, "emptiest_Si_site_before_it_was_emptied": {"neighbours_A": {"Co": [2.3, 2.3, 2.3, 2.3], "Si": [2.66, 2.66, 2.66, 2.66, 2.66, 2.66]}, "next_atom_beyond_those_A": 3.76, "Voronoi_volume_A3": 13.5}, "nearest_atom_to_that_site_now_A": 2.16, "Sn_to_that_A": 3.47, "host_atoms_well_off_their_sites": 1, "over_the_lowest_form_eV": {"r²SCAN": 0.3}}, {"form": "E", "Sn": {"neighbours_A": {"Co": [2.45, 3.07, 3.08, 3.09, 3.09], "Si": [2.77, 2.77, 2.79, 2.8]}, "next_atom_beyond_those_A": 3.37, "Voronoi_volume_A3": 19.1, "from_the_nearest_Si_site_A": 1.42, "Bader_charge_e": 0.43}, "emptiest_Si_site_before_it_was_emptied": {"neighbours_A": {"Co": [2.3, 2.3, 2.3, 2.3], "Si": [2.66, 2.66, 2.66, 2.66, 2.66, 2.66]}, "next_atom_beyond_those_A": 3.76, "Voronoi_volume_A3": 13.5}, "nearest_atom_to_that_site_now_A": 1.42, "Sn_to_that_A": 1.42, "host_atoms_well_off_their_sites": 1, "over_the_lowest_form_eV": {"r²SCAN": 0.34}}], "main_hops": [{"hop": 1, "between_forms": ["D", "E"], "atoms_that_move_A": [["Si", 2.83], ["Sn", 1.12]], "Sn_at_the_top": {"neighbours_A": {"Co": [2.47, 2.52, 2.52], "Si": [2.64, 2.67, 2.68, 2.86, 2.87, 2.94]}, "next_atom_beyond_those_A": 3.53, "Voronoi_volume_A3": 17.0, "Bader_charge_e": 0.41}, "top_over_its_two_ends_eV": {"r²SCAN": [1.21, 1.18]}, "top_over_the_lowest_form_eV": {"r²SCAN": 1.51}}], "lowest_route_in_any_direction": {"hops_in_a_repeat": 20, "repeat_A": 5.32, "highest_hop": 1, "migration_barrier_eV": {"r²SCAN": 1.51, "PBEsol": 1.38, "RPBE": 1.28}}}], "at_the_boundary": [{"defect": "Sn in place of Si, with one Si vacancy", "searched": {"PET-MAD": {"starts": 700, "forms": 267, "paths": 353}, "r²SCAN": {"forms": 40, "paths": 26, "further_tops_looked_at": 16}}, "forms": [{"form": "A", "Sn": {"height_A": 1.38, "neighbours_A": {"Co": [2.54, 2.54, 2.57, 2.68], "Si": [2.7, 2.77, 2.8, 2.85, 2.99]}, "next_atom_beyond_those_A": 3.24, "Voronoi_volume_A3": 17.6, "from_the_nearest_Si_site_A": 0.25}, "emptiest_Si_site_before_it_was_emptied": {"height_A": 1.13, "neighbours_A": {"Co": [2.2, 2.22, 2.46, 2.47], "Si": [2.27, 2.46, 2.52, 2.63, 2.68, 2.71]}, "next_atom_beyond_those_A": 3.42, "Voronoi_volume_A3": 12.1}, "nearest_atom_to_that_site_now_A": 2.06, "Sn_to_that_A": 2.28, "over_the_lowest_form_eV": {"r²SCAN": 0.0}}, {"form": "B", "Sn": {"height_A": 0.15, "neighbours_A": {"Co": [2.52, 2.63, 2.64, 2.71, 2.91, 2.92], "Si": [2.64, 2.65, 2.9, 2.91, 2.96, 3.01, 3.27]}, "next_atom_beyond_those_A": 3.68, "Voronoi_volume_A3": 16.0, "from_the_nearest_Si_site_A": 1.01}, "emptiest_Si_site_before_it_was_emptied": {"height_A": 1.13, "neighbours_A": {"Co": [2.2, 2.22, 2.46, 2.47], "Si": [2.27, 2.46, 2.52, 2.63, 2.68, 2.71]}, "next_atom_beyond_those_A": 3.42, "Voronoi_volume_A3": 12.1}, "nearest_atom_to_that_site_now_A": 1.29, "Sn_to_that_A": 1.29, "over_the_lowest_form_eV": {"r²SCAN": 0.03}}, {"form": "C", "Sn": {"height_A": 0.05, "neighbours_A": {"Co": [2.45, 2.5, 2.52, 2.68], "Si": [2.67, 2.73, 2.8, 3.01, 3.1]}, "next_atom_beyond_those_A": 3.45, "Voronoi_volume_A3": 17.8, "from_the_nearest_Si_site_A": 0.47}, "emptiest_Si_site_before_it_was_emptied": {"height_A": 1.13, "neighbours_A": {"Co": [2.21, 2.22, 2.53], "Si": [2.24, 2.51, 2.53, 2.62, 2.77, 2.78]}, "next_atom_beyond_those_A": 3.57, "Voronoi_volume_A3": 13.5}, "nearest_atom_to_that_site_now_A": 2.06, "Sn_to_that_A": 2.5, "over_the_lowest_form_eV": {"r²SCAN": 0.89}}, {"form": "D", "Sn": {"height_A": 1.28, "neighbours_A": {"Co": [2.49, 2.53, 2.64, 2.78], "Si": [2.69, 2.73, 2.83, 2.95]}, "next_atom_beyond_those_A": 3.16, "Voronoi_volume_A3": 18.4, "from_the_nearest_Si_site_A": 0.32}, "emptiest_Si_site_before_it_was_emptied": {"height_A": 2.29, "neighbours_A": {"Co": [2.28, 2.3, 2.32, 2.58], "Si": [2.57, 2.63, 2.63, 2.71, 2.71, 2.71]}, "next_atom_beyond_those_A": 3.45, "Voronoi_volume_A3": 13.8}, "nearest_atom_to_that_site_now_A": 2.23, "Sn_to_that_A": 2.42, "over_the_lowest_form_eV": {"r²SCAN": 1.28}}, {"form": "E", "Sn": {"height_A": 2.12, "neighbours_A": {"Co": [2.44, 2.54, 2.59, 2.63], "Si": [2.65, 2.71, 2.82, 2.86, 2.98, 3.09]}, "next_atom_beyond_those_A": 3.59, "Voronoi_volume_A3": 17.4, "from_the_nearest_Si_site_A": 0.31}, "emptiest_Si_site_before_it_was_emptied": {"height_A": 1.49, "neighbours_A": {"Co": [2.26, 2.41, 2.42, 2.43], "Si": [2.49, 2.52, 2.6, 2.63, 2.83]}, "next_atom_beyond_those_A": 3.09, "Voronoi_volume_A3": 13.7}, "nearest_atom_to_that_site_now_A": 2.31, "Sn_to_that_A": 2.34, "over_the_lowest_form_eV": {"r²SCAN": 1.52}}, {"form": "F", "Sn": {"height_A": 1.37, "neighbours_A": {"Co": [2.45, 2.52, 2.61, 2.72], "Si": [2.66, 2.73, 2.81, 3.05, 3.1]}, "next_atom_beyond_those_A": 3.18, "Voronoi_volume_A3": 17.7, "from_the_nearest_Si_site_A": 0.3}, "emptiest_Si_site_before_it_was_emptied": {"height_A": 2.29, "neighbours_A": {"Co": [2.28, 2.3, 2.32, 2.58], "Si": [2.57, 2.63, 2.63, 2.71, 2.71, 2.71]}, "next_atom_beyond_those_A": 3.45, "Voronoi_volume_A3": 13.8}, "nearest_atom_to_that_site_now_A": 2.2, "Sn_to_that_A": 2.43, "over_the_lowest_form_eV": {"r²SCAN": 1.56}}, {"form": "G", "Sn": {"height_A": 1.04, "neighbours_A": {"Co": [2.38, 2.4, 2.67], "Si": [2.41, 2.65, 2.71, 2.75, 2.83, 2.85]}, "next_atom_beyond_those_A": 3.53, "Voronoi_volume_A3": 15.9, "from_the_nearest_Si_site_A": 0.1}, "emptiest_Si_site_before_it_was_emptied": {"height_A": 1.13, "neighbours_A": {"Co": [2.2, 2.22, 2.46, 2.47], "Si": [2.27, 2.46, 2.52, 2.63, 2.68, 2.71]}, "next_atom_beyond_those_A": 3.42, "Voronoi_volume_A3": 12.1}, "nearest_atom_to_that_site_now_A": 2.01, "Sn_to_that_A": 3.71, "over_the_lowest_form_eV": {"r²SCAN": 1.6}}, {"form": "H", "Sn": {"height_A": 1.25, "neighbours_A": {"Co": [2.5, 2.55, 2.55, 2.64], "Si": [2.68, 2.73, 2.74, 2.74, 2.88, 3.15]}, "next_atom_beyond_those_A": 3.51, "Voronoi_volume_A3": 16.4, "from_the_nearest_Si_site_A": 0.2}, "emptiest_Si_site_before_it_was_emptied": {"height_A": 1.49, "neighbours_A": {"Co": [2.26, 2.41, 2.42, 2.43], "Si": [2.49, 2.52, 2.6, 2.63, 2.83]}, "next_atom_beyond_those_A": 3.09, "Voronoi_volume_A3": 13.7}, "nearest_atom_to_that_site_now_A": 2.16, "Sn_to_that_A": 3.81, "over_the_lowest_form_eV": {"r²SCAN": 1.66}}, {"form": "I", "Sn": {"height_A": 0.09, "neighbours_A": {"Co": [2.47, 2.49, 2.52, 2.55], "Si": [2.68, 2.83, 2.87, 2.89, 2.91, 2.96]}, "next_atom_beyond_those_A": 3.43, "Voronoi_volume_A3": 17.4, "from_the_nearest_Si_site_A": 0.24, "moment_muB": -0.01}, "emptiest_Si_site_before_it_was_emptied": {"height_A": 1.49, "neighbours_A": {"Co": [2.26, 2.41, 2.42, 2.43], "Si": [2.49, 2.52, 2.6, 2.63, 2.83]}, "next_atom_beyond_those_A": 3.09, "Voronoi_volume_A3": 13.7}, "nearest_atom_to_that_site_now_A": 2.25, "Sn_to_that_A": 3.58, "over_the_lowest_form_eV": {"r²SCAN": 1.67}}, {"form": "J", "Sn": {"height_A": 0.09, "neighbours_A": {"Co": [2.48, 2.51, 2.51, 2.58], "Si": [2.68, 2.79, 2.88, 2.89, 2.93, 2.97]}, "next_atom_beyond_those_A": 3.46, "Voronoi_volume_A3": 17.3, "from_the_nearest_Si_site_A": 0.29}, "emptiest_Si_site_before_it_was_emptied": {"height_A": 2.29, "neighbours_A": {"Co": [2.28, 2.3, 2.32, 2.58], "Si": [2.57, 2.63, 2.63, 2.71, 2.71, 2.71]}, "next_atom_beyond_those_A": 3.45, "Voronoi_volume_A3": 13.8}, "nearest_atom_to_that_site_now_A": 2.19, "Sn_to_that_A": 4.55, "over_the_lowest_form_eV": {"r²SCAN": 1.82}}], "main_hops": [{"hop": 1, "between_forms": ["E", "F"], "atoms_that_move_A": [["Sn", 2.13]], "Sn_at_the_top": {"height_A": 1.59, "neighbours_A": {"Co": [2.34, 2.4]}, "next_atom_beyond_those_A": 2.75, "Voronoi_volume_A3": 18.7, "moment_muB": -0.0}, "top_over_its_two_ends_eV": {"r²SCAN": [0.66, 0.62]}, "top_over_the_lowest_form_eV": {"r²SCAN": 2.17}}, {"hop": 2, "between_forms": ["D", "H"], "atoms_that_move_A": [["Si", 2.74]], "Si_at_the_top": {"height_A": 1.53, "neighbours_A": {"Co": [2.16, 2.21]}, "next_atom_beyond_those_A": 2.52, "Voronoi_volume_A3": 17.0}, "top_over_its_two_ends_eV": {"r²SCAN": [1.33, 0.95]}, "top_over_the_lowest_form_eV": {"r²SCAN": 2.61}}, {"hop": 3, "between_forms": ["C", "G"], "atoms_that_move_A": [["Si", 2.61], ["Sn", 2.43]], "Sn_at_the_top": {"height_A": 0.29, "neighbours_A": {"Co": [2.58, 2.64, 2.8, 2.91, 3.14], "Si": [2.67, 2.73, 2.76, 2.86, 3.04, 3.06, 3.16, 3.19]}, "next_atom_beyond_those_A": 3.33, "Voronoi_volume_A3": 16.8}, "top_over_its_two_ends_eV": {"r²SCAN": [1.8, 1.08]}, "top_over_the_lowest_form_eV": {"r²SCAN": 2.69}}, {"hop": 4, "between_forms": ["one that isn't listed", "one that isn't listed"], "atoms_that_move_A": [["Sn", 2.54]], "Sn_at_the_top": {"height_A": 0.14, "neighbours_A": {"Co": [2.38, 2.41, 2.56], "Si": [2.72, 2.77, 2.78, 2.81]}, "next_atom_beyond_those_A": 3.02, "Voronoi_volume_A3": 17.1, "moment_muB": -0.0}, "top_over_the_lowest_form_eV": {"r²SCAN": 2.72}}, {"hop": 5, "between_forms": ["J", "I"], "atoms_that_move_A": [["Si", 2.61]], "Si_at_the_top": {"height_A": 1.3, "neighbours_A": {"Co": [2.23, 2.24]}, "next_atom_beyond_those_A": 2.48, "Voronoi_volume_A3": 16.9, "moment_muB": -0.02}, "top_over_its_two_ends_eV": {"r²SCAN": [0.95, 1.1]}, "top_over_the_lowest_form_eV": {"r²SCAN": 2.77}}], "lowest_route_along_[1-10]": {"hops_in_a_repeat": 20, "repeat_A": {"[1-10]": 7.52, "[33-2]": 0.0}, "highest_hop": 2, "migration_barrier_eV": {"r²SCAN": 2.61, "PBEsol": 2.53, "RPBE": 2.27}}, "lowest_route_along_[33-2]": {"hops_in_a_repeat": 26, "repeat_A": {"[1-10]": 1.88, "[33-2]": 6.23}, "highest_hop": 5, "migration_barrier_eV": {"r²SCAN": 2.77, "PBEsol": 2.69, "RPBE": 2.39}}}], "result": {"in the perfect crystal": {"migration_barrier_eV": {"r²SCAN": 1.51, "PBEsol": 1.38, "RPBE": 1.28}}, "along [1-10]": {"migration_barrier_eV": {"r²SCAN": 2.61, "PBEsol": 2.53, "RPBE": 2.27}}, "along [33-2]": {"migration_barrier_eV": {"r²SCAN": 2.77, "PBEsol": 2.69, "RPBE": 2.39}}, "segregation_energy_eV_negative_if_bound": {"r²SCAN": -2.63, "PBEsol": -2.48, "RPBE": -2.32}, "easiest_top_over_the_lowest_state_in_the_perfect_crystal_eV": {"r²SCAN": -0.02, "PBEsol": 0.05, "RPBE": -0.05}, "easiest_direction_less_the_perfect_crystal_eV": {"r²SCAN": 1.1, "PBEsol": 1.15, "RPBE": 0.99}, "agreement": "The methods agree on the sign. In r²SCAN, PBEsol and RPBE the migration barrier is higher along the boundary. They span 0.16 eV, or 14% of the largest.", "with_the_segregation_energy_counted": {"about": "That difference plus the segregation energy is the change in the activation energy of the flux that this defect carries, while it's dilute and in equilibrium with the perfect crystal. A strongly bound one soon fills its sites, and then gains less. Another defect may carry more.", "easiest_direction_less_the_perfect_crystal_eV": {"r²SCAN": -1.53, "PBEsol": -1.34, "RPBE": -1.32}, "agreement": "The methods agree on the sign. In r²SCAN, PBEsol and RPBE that flux has a lower activation energy along the boundary. They span 0.21 eV, or 14% of the largest."}, "log10_rates": {"about": "The common logarithm of (kT/h) exp(−E/kT), per second, with that migration barrier as E. The prefactor is assumed, and entropies and correlation are left out, so it may be off by a few powers of ten. It's for a defect that is already there.", "at_100_C": {"easiest direction": {"r²SCAN": -22.4, "PBEsol": -21.3, "RPBE": -17.8, "spread": 4.6}, "perfect crystal": {"r²SCAN": -7.5, "PBEsol": -5.7, "RPBE": -4.4, "spread": 3.1}}, "at_400_C": {"easiest direction": {"r²SCAN": -6.4, "PBEsol": -5.8, "RPBE": -3.8, "spread": 2.6}, "perfect crystal": {"r²SCAN": 1.8, "PBEsol": 2.8, "RPBE": 3.6, "spread": 1.8}}}}, "structures": {"of": "Sn in place of Si, with one Si vacancy, at the boundary, relaxed in r²SCAN", "cell_A": [[9.3966, 6.233, 0.0], [-5.638, 6.233, 0.0], [0.0, 0.0, 24.167]], "boundary_at_z_A": 12.08, "symbols": "Co Co Co Co Co Co Si Si Si Si Si Si Si Si Si Si Si Si Si Si Si Si Si Si Si Si Co Co Co Co Co Co Co Co Co Co Co Co Co Co Co Co Co Co Co Co Co Co Co Co Co Co Co Co Co Co Co Co Co Co Co Co Co Co Co Co Co Co Co Co Co Co Co Co Co Co Co Co Co Co Si Si Si Si Si Si Si Si Si Si Si Si Si Si Si Si Si Si Si Si Si Si Si Si Si Si Si Si Si Si Si Si Si Si Si Si Si Si Si Si Si Si Si Si Si Si Si Si Si Si Si Si Si Si Si Si Si Si Si Si Si Si Si Si Si Si Si Si Si Si Si Si Si Si Si Si Si Si Si Si Si Si Si Si Si Si Si Si Si Si Si Si Si Si Si Si Si Si Sn", "lowest_form_A": [[7.51, 2.23, 22.85], [1.81, 0.6, 24.09], [5.7, 0.65, 24.14], [9.39, 8.46, 22.85], [3.69, 6.83, 24.09], [7.58, 6.89, 24.14], [5.77, 3.02, 0.04], [1.75, 3.0, 0.04], [3.74, 4.72, 1.1], [7.53, 4.78, 1.14], [3.75, 0.21, 1.38], [7.53, 0.15, 1.49], [1.9, 6.19, 22.57], [3.75, 0.09, 22.69], [7.52, 4.69, 23.04], [3.75, 4.53, 23.04], [7.65, 9.26, 0.04], [3.63, 9.23, 0.04], [5.62, 10.95, 1.1], [9.41, 11.02, 1.14], [5.63, 6.44, 1.38], [9.41, 6.39, 1.49], [3.78, 12.42, 22.57], [5.63, 6.33, 22.69], [9.4, 10.92, 23.04], [5.63, 10.76, 23.04], [5.64, 4.11, 2.04], [1.87, 4.05, 2.06], [3.77, 1.22, 3.45], [7.52, 1.22, 3.48], [3.76, 4.64, 5.26], [7.52, 4.65, 5.26], [1.89, 1.77, 6.72], [5.65, 1.78, 6.76], [5.66, 5.22, 8.51], [1.88, 5.22, 8.52], [7.56, 2.36, 9.99], [3.79, 2.47, 9.96], [1.88, 4.05, 10.78], [7.57, 5.63, 12.04], [3.68, 5.63, 12.07], [3.7, 2.12, 14.06], [7.52, 2.2, 14.15], [5.61, 5.02, 15.53], [1.88, 5.01, 15.58], [5.62, 1.61, 17.32], [1.88, 1.6, 17.34], [7.5, 4.49, 18.82], [3.76, 4.47, 18.85], [3.76, 1.05, 20.59], [7.51, 1.06, 20.59], [1.85, 3.91, 22.08], [5.66, 3.96, 22.1], [7.52, 10.34, 2.03], [3.75, 10.28, 2.05], [5.65, 7.44, 3.45], [9.4, 7.45, 3.48], [5.64, 10.87, 5.24], [9.41, 10.88, 5.26], [3.77, 8.0, 6.73], [7.53, 8.0, 6.76], [7.51, 11.39, 8.44], [3.78, 11.43, 8.52], [9.44, 8.58, 9.99], [5.64, 8.49, 10.01], [3.77, 10.26, 10.78], [9.52, 11.86, 12.11], [5.45, 11.77, 12.27], [5.63, 8.34, 14.14], [9.42, 8.43, 14.11], [7.51, 11.24, 15.56], [3.74, 11.25, 15.61], [7.52, 7.84, 17.33], [3.75, 7.83, 17.35], [9.4, 10.72, 18.81], [5.63, 10.71, 18.86], [5.64, 7.29, 20.59], [9.39, 7.3, 20.59], [3.73, 10.14, 22.08], [7.54, 10.19, 22.1], [5.64, 1.8, 2.29], [1.89, 1.77, 2.29], [3.77, 3.5, 3.28], [7.51, 3.5, 3.29], [1.89, 5.2, 4.05], [5.64, 5.21, 4.06], [1.89, 0.66, 4.73], [5.64, 0.67, 4.75], [3.77, 2.34, 5.55], [7.52, 2.34, 5.55], [1.88, 4.07, 6.46], [5.64, 4.08, 6.45], [3.76, 5.76, 7.26], [7.55, 5.75, 7.27], [7.52, 1.22, 7.95], [3.76, 1.23, 7.96], [1.89, 2.86, 8.73], [5.66, 2.93, 8.72], [7.48, 4.67, 9.71], [3.83, 4.7, 9.7], [7.45, 0.08, 10.52], [5.67, 6.16, 10.64], [5.65, 1.86, 10.98], [3.57, 3.24, 12.08], [7.64, 3.26, 12.13], [5.63, 1.51, 13.19], [1.82, 1.48, 13.01], [5.64, 6.03, 13.46], [1.87, 6.1, 13.6], [3.74, 4.44, 14.34], [7.5, 4.48, 14.38], [5.59, 2.74, 15.34], [1.88, 2.72, 15.35], [7.51, 1.04, 16.13], [3.74, 1.04, 16.1], [7.48, 5.59, 16.81], [3.75, 5.57, 16.83], [5.62, 3.91, 17.63], [1.88, 3.9, 17.63], [7.5, 2.18, 18.51], [3.75, 2.17, 18.52], [5.64, 0.5, 19.32], [1.87, 0.5, 19.34], [1.87, 5.04, 20.03], [5.64, 5.05, 20.04], [7.51, 3.38, 20.76], [3.76, 3.34, 20.83], [1.95, 1.62, 21.76], [5.56, 1.64, 21.78], [7.52, 8.03, 2.29], [3.76, 8.0, 2.29], [5.65, 9.73, 3.27], [9.39, 9.73, 3.29], [3.76, 11.43, 4.04], [7.53, 11.44, 4.05], [3.77, 6.89, 4.73], [7.52, 6.9, 4.74], [5.66, 8.56, 5.54], [9.4, 8.57, 5.55], [3.77, 10.31, 6.43], [7.52, 10.29, 6.42], [5.64, 11.99, 7.22], [9.41, 11.99, 7.25], [9.43, 7.44, 7.98], [5.65, 7.44, 7.94], [3.77, 9.1, 8.68], [7.55, 9.11, 8.74], [9.34, 10.85, 9.67], [5.68, 10.72, 9.55], [9.54, 6.33, 10.61], [3.77, 7.79, 10.95], [7.57, 7.92, 10.95], [5.51, 9.42, 12.14], [9.56, 9.49, 12.09], [7.52, 7.76, 13.19], [3.74, 7.71, 13.23], [7.48, 12.28, 13.55], [3.71, 12.34, 13.64], [5.61, 10.66, 14.41], [9.39, 10.71, 14.35], [7.51, 8.98, 15.36], [3.76, 8.98, 15.38], [9.4, 7.28, 16.11], [5.63, 7.26, 16.15], [9.39, 11.82, 16.8], [5.64, 11.81, 16.83], [7.51, 10.14, 17.64], [3.75, 10.13, 17.66], [9.4, 8.41, 18.51], [5.64, 8.41, 18.52], [7.52, 6.74, 19.33], [3.74, 6.73, 19.34], [3.74, 11.28, 20.04], [7.52, 11.28, 20.04], [9.39, 9.61, 20.76], [5.64, 9.57, 20.83], [3.83, 7.85, 21.76], [7.44, 7.88, 21.78], [3.58, 0.04, 10.71]], "top_of_the_easiest_route_A": [[7.51, 2.23, 22.85], [1.81, 0.6, 24.09], [5.7, 0.65, 24.14], [9.39, 8.46, 22.85], [3.69, 6.83, 24.09], [7.58, 6.89, 24.14], [5.77, 3.02, 0.04], [1.75, 3.0, 0.04], [3.74, 4.72, 1.1], [7.53, 4.78, 1.14], [3.75, 0.21, 1.38], [7.53, 0.15, 1.49], [1.9, 6.19, 22.57], [3.75, 0.09, 22.69], [7.52, 4.69, 23.04], [3.75, 4.53, 23.04], [7.65, 9.26, 0.04], [3.63, 9.23, 0.04], [5.62, 10.95, 1.1], [9.41, 11.02, 1.14], [5.63, 6.44, 1.38], [9.41, 6.39, 1.49], [3.78, 12.42, 22.57], [5.63, 6.33, 22.69], [9.4, 10.92, 23.04], [5.63, 10.76, 23.04], [5.64, 4.11, 2.03], [1.87, 4.05, 2.05], [3.77, 1.22, 3.44], [7.52, 1.22, 3.48], [3.76, 4.64, 5.23], [7.53, 4.65, 5.24], [1.89, 1.77, 6.71], [5.64, 1.78, 6.75], [5.66, 5.22, 8.41], [1.86, 5.2, 8.48], [7.54, 2.4, 9.98], [3.74, 2.34, 9.99], [1.87, 4.06, 10.77], [7.71, 5.74, 11.79], [3.71, 5.64, 11.7], [3.74, 2.27, 14.14], [7.52, 2.26, 14.18], [5.57, 4.96, 15.7], [1.99, 4.95, 15.61], [5.64, 1.54, 17.36], [1.88, 1.58, 17.37], [7.52, 4.49, 18.83], [3.75, 4.46, 18.91], [3.76, 1.05, 20.61], [7.52, 1.06, 20.6], [1.85, 3.91, 22.09], [5.66, 3.96, 22.11], [7.52, 10.34, 2.03], [3.75, 10.28, 2.05], [5.64, 7.45, 3.44], [9.4, 7.46, 3.48], [5.64, 10.88, 5.23], [9.4, 10.89, 5.24], [3.76, 8.0, 6.71], [7.52, 8.03, 6.75], [7.51, 11.47, 8.46], [3.79, 11.44, 8.47], [9.45, 8.63, 9.96], [5.62, 8.59, 9.98], [3.78, 10.27, 10.75], [9.31, 11.93, 11.91], [5.58, 11.89, 12.08], [5.61, 8.42, 14.1], [9.39, 8.46, 14.14], [7.54, 11.29, 15.52], [3.75, 11.3, 15.57], [7.5, 7.85, 17.32], [3.76, 7.88, 17.37], [9.4, 10.73, 18.8], [5.64, 10.72, 18.85], [5.64, 7.29, 20.59], [9.39, 7.3, 20.59], [3.73, 10.14, 22.08], [7.54, 10.19, 22.1], [5.64, 1.8, 2.28], [1.88, 1.77, 2.28], [3.77, 3.5, 3.26], [7.51, 3.5, 3.28], [1.88, 5.21, 4.03], [5.64, 5.21, 4.04], [1.89, 0.66, 4.71], [5.64, 0.67, 4.74], [3.77, 2.34, 5.53], [7.52, 2.35, 5.54], [1.88, 4.08, 6.41], [5.64, 4.07, 6.4], [3.74, 5.76, 7.22], [7.55, 5.77, 7.22], [7.52, 1.22, 7.95], [3.76, 1.23, 7.94], [1.89, 2.9, 8.65], [5.64, 2.94, 8.72], [7.46, 4.67, 9.62], [3.84, 4.63, 9.59], [7.47, 0.11, 10.44], [5.68, 6.25, 10.43], [1.89, 1.62, 10.96], [5.65, 1.76, 10.97], [3.75, 3.25, 12.09], [7.68, 3.29, 12.14], [5.69, 1.51, 13.23], [1.87, 1.52, 13.23], [2.81, 5.02, 13.62], [7.51, 4.39, 14.6], [5.64, 2.7, 15.41], [1.85, 2.7, 15.42], [7.53, 1.03, 16.11], [3.75, 1.05, 16.13], [7.48, 5.6, 16.86], [3.76, 5.62, 16.94], [5.62, 3.86, 17.71], [1.89, 3.88, 17.68], [7.51, 2.18, 18.53], [3.76, 2.16, 18.54], [5.64, 0.49, 19.37], [1.87, 0.49, 19.36], [1.87, 5.04, 20.05], [5.65, 5.05, 20.06], [7.51, 3.38, 20.77], [3.76, 3.33, 20.86], [1.95, 1.62, 21.77], [5.56, 1.64, 21.8], [7.52, 8.04, 2.28], [3.76, 8.0, 2.28], [5.65, 9.73, 3.26], [9.38, 9.73, 3.28], [3.76, 11.44, 4.03], [7.52, 11.45, 4.04], [3.77, 6.89, 4.71], [7.52, 6.91, 4.74], [5.65, 8.57, 5.53], [9.4, 8.58, 5.54], [3.77, 10.31, 6.41], [7.52, 10.32, 6.42], [5.64, 12.0, 7.21], [9.4, 12.0, 7.23], [9.41, 7.46, 7.94], [5.64, 7.46, 7.94], [3.76, 9.12, 8.65], [7.53, 9.18, 8.72], [9.32, 10.91, 9.66], [5.73, 10.88, 9.67], [9.42, 6.36, 10.42], [7.5, 12.45, 10.55], [3.76, 7.85, 10.94], [7.54, 8.0, 10.91], [5.5, 9.48, 12.11], [9.44, 9.55, 12.1], [7.54, 7.84, 13.15], [3.64, 7.65, 13.23], [7.54, 12.34, 13.49], [3.72, 12.35, 13.54], [5.63, 10.72, 14.36], [9.46, 10.77, 14.35], [7.49, 9.01, 15.35], [3.79, 8.99, 15.38], [9.39, 7.3, 16.14], [5.61, 7.28, 16.14], [9.44, 11.79, 16.77], [5.66, 11.81, 16.82], [7.51, 10.16, 17.62], [3.76, 10.17, 17.65], [9.38, 8.41, 18.52], [5.64, 8.42, 18.53], [7.52, 6.74, 19.33], [3.75, 6.73, 19.35], [3.75, 11.28, 20.04], [7.53, 11.28, 20.04], [9.39, 9.62, 20.76], [5.64, 9.58, 20.83], [3.83, 7.86, 21.77], [7.44, 7.88, 21.79], [5.66, 5.86, 13.35]]}, "run_times": ["search for forms and paths on the learned potential PET-MAD, 2 runs (95 to 179 atoms): 22 to 6,174 s each on 16 vCPUs (AMD EPYC, Intel Xeon 6975P-C).", "r²SCAN relaxations of forms, paths and saddles in the DFT code, 24 runs (95 to 179 atoms): 9 to 176 s each on one H100.", "force constants on the learned potential PET-MAD, from which DFT's optimiser starts, 20 runs (95 to 179 atoms): 43 to 570 s each on 8 vCPUs (AMD EPYC 9755, AMD EPYC 9845).", "search for forms and paths on the learned potential PET-MAD, 15 runs (95 to 179 atoms): 1 to 2,167 s each on 8 vCPUs (AMD EPYC 9755).", "r²SCAN single point, with a search for lower electronic states, in the DFT code, 16 runs (179 to 180 atoms): 55 to 98 s each on one H100.", "PBEsol stresses of the perfect crystal, for its lattice, in the DFT code (3 atoms): 6 s on 16 vCPUs (AMD EPYC).", "PBEsol single point, with a search for lower electronic states, in the DFT code, 6 runs (179 to 180 atoms): 23 to 25 s each on one H100.", "RPBE stresses of the perfect crystal, for its lattice, in the DFT code (3 atoms): 6 s on 16 vCPUs (AMD EPYC).", "RPBE single point, with a search for lower electronic states, in the DFT code, 5 runs (179 atoms): 24 to 28 s each on one H100.", "RPBE single point, with a search for lower electronic states, in the DFT code (180 atoms): 26 s on one H200.", "r²SCAN relaxations of forms, paths and saddles in the DFT code, 5 runs (95 atoms): 266 to 1,156 s each on 8 vCPUs (AMD EPYC 9755).", "r²SCAN single point, with a search for lower electronic states, in the DFT code, 7 runs (95 to 96 atoms): 340 to 913 s each on 8 vCPUs (AMD EPYC, AMD EPYC 9755).", "PBEsol single point, with a search for lower electronic states, in the DFT code, 3 runs (95 to 96 atoms): 149 to 251 s each on 8 vCPUs (AMD EPYC, AMD EPYC 9755).", "RPBE single point, with a search for lower electronic states, in the DFT code, 3 runs (95 to 96 atoms): 137 to 402 s each on 8 vCPUs (AMD EPYC, AMD EPYC 9755)."]}